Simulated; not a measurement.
{"formula": "MgPtAu4", "space_group": "C2/c", "property": "Mössbauer parameters", "of": {"nucleus": "197Au"}, "method": {"name": "r²SCAN", "program": "dft", "known_error": "Those of linear gold(I) were 11 to 38% too small, and those of square-planar gold(III) up to 1.9 mm/s off, most of all where the measured one is near zero."}, "notes": ["Spin–orbit coupling is left out, which can move the gradients at and beside Pt and Au. In our tests it moved some heavy elements' by next to nothing, and Bi's in Bi₂Se₃ by over half."], "structure": {"cell": {"a": 8.642, "b": 5.019, "c": 9.796, "beta": 106.96}, "sites": [["Mg", "4c", 0.25, 0.25, 0], ["Pt", "4e", 0, 0.5829, 0.25], ["Au", "8f", 0.0824, 0.2535, 0.5004], ["Au", "8f", 0.1665, 0.0782, 0.25]], "relaxed_in": "r²SCAN", "starting_structure": "a calculated one from the Alexandria database"}, "values": {"sites": {"Au1": {"isomer_shift_mm_per_s": null, "quadrupole_splitting_mm_per_s": -1.3, "Vzz_1e21_V_per_m2": -12.0, "asymmetry": 0.34, "Vzz_axis": "at 90° to its shortest bond (to Au)"}, "Au2": {"isomer_shift_mm_per_s": null, "quadrupole_splitting_mm_per_s": 1.5, "Vzz_1e21_V_per_m2": 14.1, "asymmetry": 0.18, "Vzz_axis": "at 17° to its shortest bond (to Mg)"}}}, "ground_state": {"method": "r²SCAN", "program": "dft", "energy_above_hull_meV_per_atom": 77, "magnetic_order": "none"}, "notes_on_the_results": {"notes": ["The parameters are for atoms at rest. Velocities are for the γ ray of 77.3 keV. The splitting has the sign of eQVzz, for the ground level's tabulated quadrupole moment Q of +547 mb (Stone, IAEA, INDC(NDS)-0833, 2021). A site's number counts its element's sites in the structure's order.", "At Au1 the isomer shift comes out as +0.95 mm/s.", "At Au2 the isomer shift comes out as +0.03 mm/s.", "By Löwdin's projections in the DFT code, Au1's d orbitals hold 9.78 electrons, and dxy + dx²−y² − (dxz + dyz)/2 − dz² is +0.02, with z along the axis of Vzz; Au2's d orbitals hold 9.76 electrons, and dxy + dx²−y² − (dxz + dyz)/2 − dz² is −0.01, with z along the axis of Vzz. These counts move charge from anions to cations, so they compare only between sites with like neighbours, and to about 0.03 electron. A positive imbalance makes Vzz more positive, but uneven p orbitals, which aren't counted, often outweigh it.", "The isomer shift is against a source in Pt, from the density at the nucleus by a straight line that is fitted to the measured shifts of 12 sites. It misses those by nearly a fifth of their range, so the shift isn't given as a value."]}, "run_times": {"this_property": ["r²SCAN single point with electric field gradients (12 atoms, 1,014 k-points): 63 s on 16 vCPUs (Intel Xeon).", "r²SCAN single point with electric field gradients on a coarser k-mesh as a check (12 atoms, 500 k-points): 44 s on 4 vCPUs (Intel Xeon).", "r²SCAN single point (12 atoms, 500 k-points): 18 s on 16 vCPUs (AMD EPYC).", "Together these used 25 vCPU-minutes."]}}